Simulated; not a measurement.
{"reaction": "SiCl4(C2H4) → SiCl4 + C2H4", "what": "Loss of C2H4 from tetrachloro(ethylene)silicon as a neutral molecule, in the gas", "ligands": {"C2H4": "ethylene"}, "about": "Each species is calculated as one uncharged molecule in vacuum, in its lowest form found, whatever its form in a real solid, liquid or vapour. Molecules are chosen to fill series, and some have never been made.", "series": ["Loss of C2H4 from MCl4(C2H4) as a neutral molecule, in the gas", "Loss of L from SiCl4L as a neutral molecule, in the gas"], "method": {"program": "The DFT code, in Gaussian basis sets, with all electrons and scalar relativity (X2C).", "structures": "Shapes, conformers and spins were searched with the learned potential OrbMol-v2. The lowest few of each spin were then relaxed in PBE0-D3(BJ), which also gave the harmonic vibrations. That used x2c-TZVPPall on C and H, and the energies' basis on other atoms.", "energies": "Single points on those structures, each with a search for lower electronic states, in x2c-TZVPPall (quadruple zeta from K on) with added diffuse functions, and with no counterpoise correction. Open shells are unrestricted, and so is a singlet where that lowers it. Each species has the spin that is lowest in ωB97M-V, which is the main method. ωB97M(2) is a double hybrid.", "CCSD(T)": "On restricted Hartree–Fock orbitals, in x2c-TZVPPall, plus MP2's change on going to x2c-QZVPPall with added diffuse functions. Hf to Hg instead have cc-pwCVTZ-PP and cc-pwCVQZ-PP, with core potentials. The valence is correlated, with any shells just under it, and the rest is frozen. It isn't extrapolated to a complete basis.", "thermal_terms": "An ideal gas at 1 bar, of rigid rotors with PBE0-D3(BJ)'s unscaled harmonic vibrations. The entropy of modes under about 100 cm⁻¹ is damped by Grimme's formula. Only one conformer counts, so entropies and free energies of floppy molecules are rough. All the methods share these terms, and the spin–orbit shift.", "charges_and_bond_orders": "Intrinsic charges and spin populations come from the DFT code's own form of intrinsic atomic orbitals, and bond orders are Wiberg–Mayer indices in similar orbitals.", "spin_orbit_coupling": "Only degenerate radicals' first-order lowering is counted, from their PBE0 orbitals, or for a free atom from the DFT code's built-in PBE atom."}, "check_against_measurements": "This reaction counts as unchecked, as the check had too few cases like it. On 25 measured binding enthalpies of neutral ligands (mostly CO on transition metals, and amines and ethers on group 13), ωB97M-V is off by a mean of 13 kJ/mol (12%), and misses the marks that were set beforehand.", "check_of_the_search": "Of 139 random reactions that were searched again, with 2.5 times the effort and other random starts, 0 of 263 species and 2 of 32 saddles came out over 4 kJ/mol lower. The largest fall in a barrier was 41 kJ/mol (13%). The reaction enthalpies moved by a mean of 0.1 kJ/mol (0.04%). That leaves out 1 whose repeat hadn't ended.", "products_less_reactants": {"enthalpy_at_298_K_kJ_per_mol": {"ωB97M-V": 4.3, "PBE0-D3(BJ)": 5.0, "r²SCAN-D4": 3.8, "ωB97M(2)": 3.3, "CCSD(T)": 3.6}, "agreement": "The 5 values leave its sign open, as at least one is within 4 kJ/mol of zero. They span 2 kJ/mol, or 39% of ωB97M-V's.", "its_parts_kJ_per_mol": {"ωB97M-V electronic energy": 9.3, "spin–orbit shift": 0.0, "PBE0-D3(BJ) zero-point energy": -1.9, "heating to 298 K": -3.2}, "PBE0-D3(BJ)_entropy_at_298_K_J_per_mol_K": 96, "ωB97M-V_Gibbs_energy_at_1_bar_kJ_per_mol": {"298 K": -24, "500 K": -49, "700 K": -73}, "D3(BJ)_dispersion's_part_of_PBE0's_value_kJ_per_mol": 9.6}, "the_broken_bond_in_PBE0-D3(BJ)": {"ligand": "C2H4", "binds": "not bonded to the centre", "distances_Å": {"Si–C": [4.091, 4.091]}, "sum_of_those_bonds'_orders": 0.0, "ligand's_intrinsic_charge_e": -0.01, "ligand's_Bader_charge_e": 0.0, "electronic_energy_to_part_the_unrelaxed_fragments_kJ_per_mol": 10, "their_relaxation_afterwards_kJ_per_mol": {"the rest": 0, "the ligand": 0}}, "ceilings_on_the_rate": {"method": "A rough ceiling, as no path was searched: the equilibrium constant, times the rate at which the two products would rejoin if every collision of hard spheres 5 Å across did so, and at most kT/h. A barrier to rejoining, a change of spin or the need to line up makes the real rate lower, perhaps by powers of ten. It's the forward rate alone, in the high-pressure limit, so a small molecule at a reactor's pressure can be far slower, and a surface far faster. The rates aren't checked against measurements, and an error of 10 kJ/mol changes one 8-fold at 300 °C. The methods share their entropies, whose error can be tenfold too, and isn't in the spread.", "200 °C": "In every method it's at the cap that kT/h sets, 10^13.0 per s, so the energies don't limit it.", "300 °C": "In every method it's at the cap that kT/h sets, 10^13.1 per s, so the energies don't limit it.", "400 °C": "In every method it's at the cap that kT/h sets, 10^13.1 per s, so the energies don't limit it."}, "species": [{"species": "SiCl4(C2H4)", "name": "tetrachloro(ethylene)silicon", "formula": "C2H4Cl4Si", "spin": "singlet", "starts_relaxed": {"by the learned potential": 48, "by DFT, until clearly higher": 5}, "in_PBE0-D3(BJ)": {"bonds_to_the_centre": [{"ligand": "Cl", "count": 4, "distances_Å": {"Si–Cl": 2.023}, "bond_order": 0.9, "relaxed_force_constant_N_per_m": 302, "ligand's_intrinsic_charge_e": -0.28}, {"ligand": "C2H4", "count": 1, "binds": "not bonded to the centre", "distances_Å": {"Si–C": [4.091, 4.091]}, "sum_of_those_bonds'_orders": 0.0, "ligand's_intrinsic_charge_e": -0.01}], "angles_degrees": {"Cl–Si–Cl": [109, 110]}, "centre's_charge_e": {"intrinsic": 1.13, "Bader": 2.96}, "dipole_moment_D": 0.2, "highest_filled_level_eV": -7.91, "orbital_gap_eV": 7.07, "zero_point_energy_kJ_per_mol": 155.3, "entropy_at_298_K_J_per_mol_K": 454, "strongest_harmonic_infrared_bands_[cm⁻¹,km/mol]": [[216, 16], [617, 499], [981, 124], [1466, 10], [3251, 14]], "atoms_Å": "Si 0.000 0.000 0.000; Cl -0.742 1.457 -1.192; Cl 1.207 0.840 1.390; Cl 1.075 -1.307 -1.104; Cl -1.513 -0.961 0.933; C -1.919 -1.593 -3.242; C -2.953 -1.454 -2.429; H -1.539 -2.570 -3.519; H -1.406 -0.735 -3.661; H -3.463 -2.311 -2.005; H -3.328 -0.477 -2.150"}}, {"species": "SiCl4", "name": "silicon tetrachloride", "formula": "Cl4Si", "spin": "singlet", "starts_relaxed": {"by the learned potential": 16, "by DFT, until clearly higher": 3}, "in_PBE0-D3(BJ)": {"bonds_to_the_centre": [{"ligand": "Cl", "count": 4, "distances_Å": {"Si–Cl": 2.022}, "bond_order": 0.91, "relaxed_force_constant_N_per_m": 307, "ligand's_intrinsic_charge_e": -0.28}], "angles_degrees": {"Cl–Si–Cl": [109, 110]}, "centre's_charge_e": {"intrinsic": 1.13, "Bader": 2.96}, "dipole_moment_D": 0.0, "highest_filled_level_eV": -9.56, "orbital_gap_eV": 8.68, "zero_point_energy_kJ_per_mol": 19.2, "entropy_at_298_K_J_per_mol_K": 332, "strongest_harmonic_infrared_bands_[cm⁻¹,km/mol]": [[216, 16], [619, 517]], "atoms_Å": "Si 0.000 0.000 0.000; Cl 1.470 -1.113 -0.829; Cl 0.622 1.916 0.169; Cl -0.445 -0.730 1.832; Cl -1.647 -0.074 -1.170"}}, {"species": "C2H4", "name": "ethylene", "formula": "C2H4", "smiles": "C=C", "spin": "singlet"}], "notes_on_the_results": {"remarks": ["In the lowest form found, C2H4 is only loosely held, over 1.3 times the sum of the covalent radii from the centre."]}, "run_times": ["search over shapes, conformers and spins, with the learned potential OrbMol-v2, 3 runs (5 to 11 atoms): 14 to 97 s each on 4 vCPUs (AMD EPYC, Intel Xeon).", "PBE0-D3(BJ) relaxations and vibrations, in the DFT code, 3 runs (5 to 11 atoms): 10 to 244 s each on 4 vCPUs (AMD EPYC).", "single points in four functionals, with PBE0's charges and bond orders, in the DFT code, 3 runs (5 to 11 atoms): 17 to 107 s each on 4 vCPUs (AMD EPYC).", "CCSD(T) in a triple-zeta basis, and MP2 in a quadruple-zeta one, in the DFT code (11 atoms): 78 s on 16 vCPUs (AMD EPYC).", "CCSD(T) in a triple-zeta basis, and MP2 in a quadruple-zeta one, in the DFT code (5 atoms): 15 s on 8 vCPUs (AMD EPYC).", "CCSD(T) in a triple-zeta basis, and MP2 in a quadruple-zeta one, in the DFT code (6 atoms): 5 s on 4 vCPUs (AMD EPYC).", "PBE0-D3(BJ) single points of the two unrelaxed fragments, in the DFT code (5 atoms): 9 s on 4 vCPUs (AMD EPYC)."]}